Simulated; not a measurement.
{"formula": "CaMgVF6", "space_group": "P-31c", "property": "relaxed structure and formation energy", "method": {"name": "r²SCAN+U (U = 1 eV on V)", "program": "dft", "known_error": "On oxides and halides with a U in our tests, it missed measured formation enthalpies by 0.03 eV per atom and volumes by 1% on average. Its competing phases and elements may have used any of our builds. Put on one zero, their energies agreed within 0.13 meV per atom in nine of ten, but about one magnetic run in fifty ended in another state."}, "notes": ["A learned potential took the relaxation's first steps, and DFT finished it. No distortion of lower symmetry was looked for, except any that an order of spins or orbitals brings, so the crystal may be unstable against one.", "The hull is built from a list of measured and predicted phases of these elements, in the same method. Most of those were relaxed by a learned potential and then loosely by DFT, which in a few left the potential's cell as it was.", "The energies of the metals with a U, and of O₂, F₂ and Cl₂, each have a shift that is fitted to measured formation enthalpies.", "In our tests on fluorides of Cr and Co, the method favoured the metal's higher valence by about 0.2 eV per metal atom, which bears on the energy above the hull.", "The formation energy is relative to fcc Ca, hcp Mg, V's fitted energy and F₂'s fitted energy.", "Our list of phases has no other structure of this formula, so none was compared.", "In our tests on five chlorides and bromides, the gap in r²SCAN with a U was up to 1.5 eV too narrow. We have tested no fluoride, whose gap may be several eV too narrow.", "r²SCAN+U can choose the wrong magnetic order, or give one to a crystal that really has none."], "caution": "Some of these results are doubtful; see the notes after them.", "structure": {"cell": {"a": 5.296, "c": 9.635}, "sites": [["Ca", "2b", 0, 0, 0], ["Mg", "2c", "1/3", "2/3", 0.25], ["V", "2d", "2/3", "1/3", 0.25], ["F", "12i", 0.0139, 0.3563, 0.1379]], "relaxed_in": "r²SCAN+U (U = 1 eV on V)", "before_relaxation": {"source": "a calculated one from the Alexandria database", "space_group": "P-31c", "cell": {"a": 5.384, "c": 9.752}, "sites": [["Ca", "2b", 0, 0, 0], ["Mg", "2c", "1/3", "2/3", 0.25], ["V", "2d", "2/3", "1/3", 0.25], ["F", "12i", 0.0148, 0.3557, 0.1377]]}}, "values": {"formation_energy_eV_per_atom": -3.671, "energy_above_hull_meV_per_atom": 31, "band_gap_eV": 2.88, "gap_is_direct": false, "least_direct_gap_eV": 2.89, "density_g_per_cm3": 3.25, "volume_Å3_per_atom": 13.0, "magnetic_order": "ferromagnetic", "kind_of_order_is_decided_in_this_method": false, "net_moment_μB_per_formula_unit": 3.0, "dimensions_of_bonding": 3, "is_polar": false, "nearest_neighbours_Å": {"Mg–F": 1.99, "V–F": 2.08, "Ca–F": 2.28}, "neighbours": {"Ca": "6 F at 2.28 Å [CaF₆ octahedron]", "Mg": "6 F at 1.99 Å [MgF₆ octahedron, angles 85 to 93°]", "V": "6 F at 2.08 Å [VF₆ octahedron, angles 80 to 96°]", "F": "1 Mg at 1.99 Å, 1 V at 2.08 Å and 1 Ca at 2.28 Å"}, "shortest_distances_of_other_pairs_Å": {"Mg–V": 3.06, "Ca–Mg": 3.89, "Ca–V": 3.89}, "lowest_mixture_of_other_formulas": [{"formula": "CaF2", "space_group": "Fm-3m", "share_of_atoms": 0.333, "formation_energy_eV_per_atom": -4.259, "structure_is_from": "the Materials Project"}, {"formula": "MgF2", "space_group": "P4_2/mnm", "share_of_atoms": 0.333, "formation_energy_eV_per_atom": -3.849, "structure_is_from": "the Materials Project"}, {"formula": "VF2", "space_group": "P4_2/mnm", "share_of_atoms": 0.333, "formation_energy_eV_per_atom": -2.998, "structure_is_from": "the Materials Project"}], "energy_above_that_mixture_meV_per_atom": 31}, "notes_on_the_results": {"notes": ["The lowest orders that were compared lie within 1 meV per magnetic atom of each other, so in this method the crystal would order only below about 10 K, if at all, unless other pairs of spins couple more strongly.", "Through its 6 F, Ca shares corners with 6 Mg and 6 V. Through its 6 F, Mg shares edges with 3 V, and corners with 6 Ca. Through its 6 F, V shares edges with 3 Mg, and corners with 6 Ca.", "The magnetic order is undecided, since the lowest states are too close to rank with confidence.", "The gap depends on the order: in r²SCAN+U and on the same k-points, another state, with opposed spins and no net moment, has a gap that is 0.13 eV wider.", "Occupations of the d shells' natural orbitals, out of 1 for each spin, with U = 1 eV on V: V, majority 1.00 × 2, 0.99, 0.11 × 2 and minority 0.10 × 2, 0.04 × 2, 0.03.", "The band gap is indirect, from M to Γ. Both edges of the gap belong to the majority spin. The least direct gap within one spin lies at Γ."]}, "run_times": {"relaxation_and_ground_state": ["The learned potential PET-OMat, first guess at the structure, which DFT may not use (18 atoms): 7 s on 4 vCPUs (Intel Xeon).", "r²SCAN+U single point, 6 runs (18 atoms): from 8 s (48 k-points, light settings) to 14 s (96 k-points, spin-polarised, light settings) on 4 vCPUs (AMD EPYC), summing to 63 s.", "r²SCAN+U single point, 6 runs (spin-polarised): from 8 s (36 atoms, 24 k-points, light settings) to 20 s (36 atoms, 48 k-points, light settings) on 16 vCPUs (AMD EPYC), summing to 74 s.", "r²SCAN+U relaxation (18 atoms, 48 k-points, spin-polarised, 6 steps): 12 s on 16 vCPUs (AMD EPYC).", "r²SCAN+U single point with band energies, 2 runs (18 atoms, 196 k-points, spin-polarised): 13 s (bands at 9 k-points) and 17 s (bands at 53 k-points) on 16 vCPUs (AMD EPYC).", "Together these used 36 vCPU-minutes."]}}